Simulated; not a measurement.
{"formula": "C4H6ClLiO6", "space_group": "P-1", "property": "phonon spectrum", "method": {"name": "harmonic phonons by finite displacements in r²SCAN+rVV10", "program": "The DFT code for the forces and phonopy 4.13 for the interpolation, with our own scripts for the force constants and sums", "known_error": "In our tests of r²SCAN on insulators without moments, the highest optical frequency at Γ, without any longitudinal shift, was typically 1.3% from the measured one (91 crystals) and the entropy at 298 K 1.2% (62), with nine in ten within about 6 and 4%, but one soft polar mode was 30% too low."}, "notes": ["The force constants are from frozen waves at 8 distinct wavevectors, on a superlattice that is at least 9 Å across.", "The LO–TO splitting is from Born charges and ε∞ found by perturbation theory with r²SCAN.", "The sums over the modes are given whether or not the crystal survives to each temperature, and leave out anharmonicity and thermal expansion.", "An instability between the calculated wavevectors could be missed, as could a weak one to a uniform strain.", "The Debye temperature is that of a Debye spectrum with the same mean frequency, and can lie far from the usual one, which rests on the sound waves.", "Wavevectors q are in the reciprocal axes of the conventional cell.", "The remaining notes are on the crystal's structure and ground state.", "The gap in r²SCAN+rVV10 is typically 20 to 30% too narrow, by our tests."], "caution": "Some of these results are doubtful; see the notes after them.", "values": {"has_imaginary_modes": null, "highest_frequency_cm-1": 3177, "optical_frequencies_at_gamma_cm-1": [34, 44, 55, 62, 62, 68, 76, 83, 92, 96, 100, 102, 107, 110, 118, 123, 129, 146, 163, 189, 199, 233, 246, 259, 259, 348, 383, 405, 419, 442, 447, 451, 491, 498, 506, 526, 534, 539, 547, 607, 609, 626, 627, 642, 642, 646, 646, 701, 708, 814, 815, 882, 884, 918, 918, 946, 947, 951, 953, 982, 983, 1036, 1038, 1049, 1054, 1093, 1097, 1124, 1132, 1172, 1182, 1196, 1196, 1215, 1217, 1236, 1248, 1262, 1264, 1307, 1311, 1341, 1347, 1413, 1416, 1424, 1427, 1485, 1485, 1495, 1504, 1694, 1723, 3042, 3042, 3064, 3064, 3074, 3075, 3137, 3137, 3146, 3147, 3177, 3177], "frequencies_at_zone_boundary_cm-1": {"q = (0, 0, 1/2)": [21, 26, 32, 42, 52, 52, 59, 61, 72, 81, 82, 89, 92, 94, 104, 107, 110, 119, 123, 136, 148, 161, 184, 198, 236, 244, 256, 262, 347, 388, 405, 422, 444, 448, 458, 491, 498, 506, 526, 536, 539, 550, 610, 610, 626, 627, 641, 643, 646, 646, 708, 710, 814, 815, 882, 884, 917, 918, 946, 947, 952, 953, 982, 983, 1037, 1038, 1050, 1053, 1094, 1096, 1130, 1135, 1178, 1190, 1195, 1197, 1217, 1217, 1243, 1248, 1264, 1268, 1309, 1310, 1341, 1347, 1414, 1418, 1426, 1427, 1485, 1486, 1495, 1504, 1714, 1724, 3042, 3042, 3064, 3065, 3074, 3075, 3137, 3137, 3146, 3147, 3177, 3177], "q = (0, 1/2, 0)": [32, 38, 44, 51, 58, 58, 62, 66, 73, 75, 83, 89, 91, 98, 101, 103, 108, 114, 122, 132, 139, 159, 182, 199, 239, 247, 258, 262, 346, 391, 405, 420, 444, 447, 450, 493, 498, 508, 525, 535, 538, 553, 608, 610, 627, 628, 642, 643, 646, 648, 701, 708, 816, 816, 883, 883, 916, 920, 948, 948, 952, 953, 983, 984, 1037, 1039, 1050, 1054, 1097, 1098, 1134, 1135, 1183, 1185, 1196, 1199, 1215, 1216, 1239, 1246, 1260, 1266, 1308, 1309, 1341, 1347, 1412, 1417, 1425, 1425, 1485, 1486, 1499, 1500, 1697, 1724, 3042, 3042, 3064, 3065, 3074, 3075, 3137, 3137, 3146, 3147, 3177, 3177], "q = (0, 1/2, 1/2)": [39, 42, 49, 53, 55, 59, 64, 67, 71, 78, 78, 84, 86, 94, 98, 109, 112, 118, 121, 136, 137, 168, 181, 197, 236, 248, 254, 263, 346, 391, 405, 422, 439, 447, 451, 493, 498, 510, 526, 534, 539, 550, 608, 612, 627, 627, 642, 643, 645, 649, 704, 708, 814, 818, 883, 883, 916, 920, 947, 948, 950, 954, 982, 986, 1035, 1039, 1049, 1055, 1096, 1100, 1123, 1150, 1174, 1193, 1196, 1201, 1216, 1216, 1243, 1247, 1260, 1265, 1307, 1309, 1340, 1348, 1415, 1416, 1425, 1425, 1486, 1486, 1499, 1500, 1700, 1725, 3042, 3042, 3064, 3065, 3074, 3075, 3137, 3137, 3146, 3147, 3177, 3177], "q = (1/2, 0, 0)": [42, 52, 53, 57, 59, 66, 67, 70, 75, 83, 89, 90, 93, 97, 106, 108, 110, 128, 130, 135, 151, 152, 168, 180, 226, 237, 259, 264, 353, 382, 410, 445, 447, 450, 452, 475, 487, 508, 524, 530, 537, 541, 608, 609, 638, 639, 641, 642, 649, 651, 704, 706, 815, 815, 884, 886, 918, 918, 947, 947, 951, 952, 987, 987, 1033, 1038, 1073, 1079, 1094, 1096, 1132, 1139, 1175, 1176, 1190, 1201, 1217, 1217, 1232, 1239, 1256, 1266, 1306, 1309, 1338, 1347, 1410, 1413, 1427, 1431, 1481, 1485, 1499, 1505, 1706, 1731, 3044, 3044, 3065, 3066, 3074, 3076, 3136, 3137, 3146, 3146, 3177, 3177], "q = (1/2, 0, 1/2)": [44, 47, 50, 58, 62, 64, 67, 74, 76, 78, 82, 94, 98, 99, 103, 107, 118, 126, 134, 135, 148, 158, 164, 173, 229, 236, 260, 263, 353, 383, 410, 446, 447, 449, 453, 475, 486, 507, 525, 531, 537, 542, 608, 609, 638, 638, 641, 642, 650, 650, 702, 709, 815, 816, 885, 885, 918, 918, 946, 948, 951, 951, 986, 987, 1034, 1036, 1072, 1080, 1094, 1095, 1134, 1138, 1174, 1176, 1191, 1200, 1215, 1218, 1232, 1239, 1257, 1266, 1307, 1308, 1338, 1346, 1410, 1413, 1428, 1430, 1481, 1486, 1499, 1505, 1711, 1728, 3044, 3044, 3065, 3066, 3074, 3076, 3136, 3137, 3146, 3146, 3177, 3177], "q = (1/2, 1/2, 0)": [45, 52, 58, 59, 64, 66, 70, 72, 78, 86, 87, 89, 93, 100, 100, 106, 108, 119, 127, 133, 147, 164, 166, 181, 224, 232, 260, 263, 352, 383, 410, 445, 448, 450, 454, 473, 487, 510, 524, 531, 536, 541, 608, 609, 637, 638, 642, 643, 649, 650, 704, 707, 815, 816, 884, 886, 917, 918, 946, 947, 951, 952, 985, 988, 1036, 1038, 1069, 1076, 1094, 1105, 1132, 1136, 1174, 1175, 1194, 1196, 1215, 1219, 1235, 1237, 1260, 1264, 1307, 1307, 1340, 1345, 1411, 1412, 1427, 1432, 1483, 1485, 1493, 1510, 1706, 1732, 3044, 3044, 3065, 3065, 3074, 3076, 3136, 3137, 3146, 3146, 3177, 3177], "q = (1/2, 1/2, 1/2)": [46, 47, 49, 58, 62, 66, 69, 73, 74, 83, 85, 91, 92, 99, 100, 107, 112, 124, 129, 134, 150, 161, 167, 184, 221, 233, 261, 263, 352, 384, 410, 445, 448, 449, 454, 474, 486, 509, 525, 531, 537, 540, 608, 609, 637, 638, 642, 643, 650, 650, 702, 709, 815, 815, 884, 886, 917, 919, 947, 947, 951, 952, 986, 987, 1035, 1038, 1069, 1073, 1098, 1101, 1131, 1136, 1171, 1177, 1194, 1196, 1215, 1219, 1235, 1236, 1260, 1265, 1307, 1307, 1339, 1345, 1411, 1412, 1427, 1432, 1483, 1485, 1493, 1510, 1707, 1732, 3044, 3044, 3065, 3065, 3074, 3076, 3136, 3137, 3146, 3146, 3177, 3177]}, "dispersion_cm-1": {"(ζ, 0, 0)": {"ζ = 0": [0, 0, 0, 34, 44, 55, 62, 63, 68, 76, 83, 92, 96, 102, 103, 107, 110, "…", 3137, 3146, 3147, 3177, 3177], "ζ = 1/4*": [24, 32, 46, 53, 59, 62, 65, 70, 74, 79, 86, 91, 93, 100, 102, "…", 3137, 3146, 3147, 3177, 3177], "ζ = 1/2": [42, 52, 53, 57, 59, 66, 67, 70, 75, 83, 89, 90, 93, 97, 106, "…", 3137, 3146, 3146, 3177, 3177]}, "(0, ζ, 0)": {"ζ = 0": [0, 0, 0, 34, 44, 55, 62, 62, 68, 76, 86, 92, 96, 100, 102, 107, 113, "…", 3137, 3146, 3147, 3177, 3177], "ζ = 1/4*": [20, 26, 37, 43, 50, 57, 61, 64, 67, 75, 86, 90, 94, 100, 102, "…", 3137, 3146, 3147, 3177, 3177], "ζ = 1/2": [32, 38, 44, 51, 58, 58, 62, 66, 73, 75, 83, 89, 91, 98, 101, "…", 3137, 3146, 3147, 3177, 3177]}, "(0, 0, ζ)": {"ζ = 0": [0, 0, 0, 34, 44, 55, 62, 63, 68, 76, 84, 92, 98, 102, 103, 107, 110, "…", 3137, 3146, 3147, 3177, 3177], "ζ = 1/4*": [11, 19, 33, 34, 44, 56, 60, 62, 70, 76, 85, 91, 95, 98, 104, "…", 3137, 3146, 3147, 3177, 3177], "ζ = 1/2": [21, 26, 32, 42, 52, 52, 59, 61, 72, 81, 82, 89, 92, 94, 104, "…", 3137, 3146, 3147, 3177, 3177]}}, "density_of_states": {"bin_width_cm-1": 200, "percent_of_modes": [22, 6, 11, 9, 11, 11, 9, 7, 2, 0, 0, 0, 0, 0, 0, 11]}, "mean_frequency_cm-1": 980, "mean_frequency_by_element_cm-1": {"Li": 417, "H": 1692, "C": 855, "O": 500, "Cl": 648}, "debye_temperature_of_the_mean_frequency_K": 1880, "widest_gap_cm-1": 1309, "branch_groups": [{"branches": 24, "range_cm-1": [0, 199], "kinetic_energy_percent": {"O": 57, "C": 25}}, {"branches": 4, "range_cm-1": [221, 265], "kinetic_energy_percent": {"O": 38, "H": 34, "C": 27}}, {"branches": 1, "range_cm-1": [346, 353], "kinetic_energy_percent": {"Li": 83}}, {"branches": 2, "range_cm-1": [382, 412], "kinetic_energy_percent": {"Li": 72, "O": 20}}, {"branches": 4, "range_cm-1": [419, 458], "kinetic_energy_percent": {"O": 65, "Li": 32}}, {"branches": 3, "range_cm-1": [473, 511], "kinetic_energy_percent": {"O": 52, "Li": 42}}, {"branches": 4, "range_cm-1": [524, 557], "kinetic_energy_percent": {"O": 40, "C": 26, "H": 26}}, {"branches": 2, "range_cm-1": [607, 612], "kinetic_energy_percent": {"O": 79, "Cl": 21}}, {"branches": 6, "range_cm-1": [626, 653], "kinetic_energy_percent": {"O": 54, "C": 18, "Cl": 12, "H": 12}}, {"branches": 2, "range_cm-1": [701, 710], "kinetic_energy_percent": {"C": 50, "O": 39}}, {"branches": 2, "range_cm-1": [814, 818], "kinetic_energy_percent": {"C": 38, "H": 33, "O": 30}}, {"branches": 2, "range_cm-1": [882, 886], "kinetic_energy_percent": {"H": 56, "C": 32, "O": 12}}, {"branches": 2, "range_cm-1": [916, 920], "kinetic_energy_percent": {"C": 56, "H": 36}}, {"branches": 4, "range_cm-1": [946, 954], "kinetic_energy_percent": {"O": 54, "C": 27, "H": 19}}, {"branches": 2, "range_cm-1": [982, 988], "kinetic_energy_percent": {"C": 39, "O": 39, "H": 22}}, {"branches": 2, "range_cm-1": [1033, 1039], "kinetic_energy_percent": {"C": 46, "H": 35, "O": 17}}, {"branches": 2, "range_cm-1": [1049, 1085], "kinetic_energy_percent": {"O": 51, "Cl": 38}}, {"branches": 2, "range_cm-1": [1092, 1105], "kinetic_energy_percent": {"H": 47, "C": 43}}, {"branches": 2, "range_cm-1": [1123, 1156], "kinetic_energy_percent": {"O": 54, "Cl": 40}}, {"branches": 4, "range_cm-1": [1171, 1201], "kinetic_energy_percent": {"H": 39, "O": 29, "Cl": 21, "C": 11}}, {"branches": 2, "range_cm-1": [1215, 1219], "kinetic_energy_percent": {"H": 62, "C": 31}}, {"branches": 2, "range_cm-1": [1232, 1248], "kinetic_energy_percent": {"H": 57, "C": 36}}, {"branches": 2, "range_cm-1": [1256, 1268], "kinetic_energy_percent": {"H": 70, "C": 24}}, {"branches": 2, "range_cm-1": [1306, 1311], "kinetic_energy_percent": {"H": 63, "C": 35}}, {"branches": 2, "range_cm-1": [1338, 1348], "kinetic_energy_percent": {"H": 69, "C": 30}}, {"branches": 4, "range_cm-1": [1410, 1432], "kinetic_energy_percent": {"H": 70, "C": 23}}, {"branches": 2, "range_cm-1": [1481, 1486], "kinetic_energy_percent": {"H": 91}}, {"branches": 2, "range_cm-1": [1493, 1510], "kinetic_energy_percent": {"H": 91}}, {"branches": 2, "range_cm-1": [1694, 1733], "kinetic_energy_percent": {"C": 69, "O": 30}}, {"branches": 2, "range_cm-1": [3042, 3044], "kinetic_energy_percent": {"H": 94}}, {"branches": 2, "range_cm-1": [3064, 3066], "kinetic_energy_percent": {"H": 94}}, {"branches": 2, "range_cm-1": [3074, 3076], "kinetic_energy_percent": {"H": 94}}, {"branches": 2, "range_cm-1": [3136, 3137], "kinetic_energy_percent": {"H": 91}}, {"branches": 2, "range_cm-1": [3146, 3147], "kinetic_energy_percent": {"H": 92}}, {"branches": 2, "range_cm-1": [3177, 3177], "kinetic_energy_percent": {"H": 91}}], "zero_point_energy_meV_per_atom": 182.3, "vibrational_free_energy_meV_per_atom": {"50 K": 182, "100 K": 180, "200 K": 172, "298 K": 161, "600 K": 104, "1000 K": -12}, "vibrational_entropy_J_per_K_mol_atoms": {"50 K": 2.1, "100 K": 5.0, "200 K": 9.5, "298 K": 13.2, "600 K": 22.9, "1000 K": 32.4}, "isochoric_heat_capacity_J_per_K_mol_atoms": {"50 K": 3.2, "100 K": 5.2, "200 K": 8.1, "298 K": 10.8, "600 K": 16.7, "1000 K": 20.3}, "isochoric_specific_heat_at_298_K_J_per_g_K": 1.01, "mean_on_site_force_constant_N_per_m": {"Li": 78, "H": 230, "C": 837, "O": 395, "Cl": 1333}, "rms_displacement_along_one_axis_at_298_K_Å": null, "rms_displacement_along_one_axis_at_0_K_Å": null, "rms_displacement_by_axis_at_298_K_Å": null}, "structure": {"cell": {"a": 4.95, "b": 7.868, "c": 9.58, "alpha": 88.69, "beta": 81.65, "gamma": 73.31}, "sites": [["Li", "2i", 0.0702, 0.1236, 0.4063], ["H", "2i", -0.0015, 0.2229, 0.0316], ["H", "2i", 0.0212, 0.4683, 0.8745], ["H", "2i", 0.1891, 0.3955, 0.6252], ["H", "2i", 0.3311, 0.0861, 0.9445], ["H", "2i", 0.3895, 0.3788, 0.8855], ["H", "2i", 0.4621, 0.209, 0.6644], ["C", "2i", 0.0572, 0.171, 0.706], ["C", "2i", 0.1394, 0.1927, 0.9319], ["C", "2i", 0.2039, 0.3504, 0.8544], ["C", "2i", 0.2441, 0.2903, 0.7007], ["O", "2i", 0.0108, 0.8781, 0.1643], ["O", "2i", 0.0303, 0.8844, 0.3926], ["O", "2i", 0.1848, 0.7171, 0.7022], ["O", "2i", 0.3371, 0.4606, 0.3497], ["O", "2i", 0.4485, 0.1468, 0.3584], ["O", "2i", 0.4919, 0.2879, 0.1383], ["Cl", "2i", 0.4806, 0.7026, 0.7151]], "relaxed_in": "r²SCAN+rVV10", "starting_structure": "a measured one from the Crystallography Open Database"}, "ground_state": {"method": "r²SCAN+rVV10", "program": "dft", "energy_above_hull_meV_per_atom": 595, "magnetic_order": "none"}, "notes_on_the_results": {"notes": ["No mode is imaginary at the wavevectors that were calculated. Between them the interpolation dips to 6i cm⁻¹ in a few modes, which is probably its own error.", "The mode of 21 cm⁻¹ at q = (0, 0, 1/2) is within the calculation's noise of zero, and so might be imaginary.", "The optical frequencies at Γ are without the shift of the longitudinal modes, which takes none above the highest.", "The zone's boundary is listed only where a wave doubles the cell. The softest mode there has 49% of its kinetic energy on O, 27% on C and 17% on Cl. H moves furthest.", "The displacements are unsettled and may be far off, and the sums at 50 to 200 K are less sure than the rest, since they rest on the longest waves, which the interpolation makes too soft.", "The dispersion's lines are in the reciprocal axes of the conventional cell, and run from Γ up to the wave that doubles the primitive cell. A point with * is interpolated, which is least sure for the lowest branches, and can make a real mode imaginary. At ζ = 0 the longitudinal modes have their shift for that direction. On a superlattice under 10 Å across, a low mode with * can be off by half or more, as one was in our test of HfVGe. Here the interpolation may well make the lowest modes too soft. Only the lowest and the highest modes are listed, and … stands for the rest."]}, "run_times": {"this_property": ["r²SCAN+rVV10 single point, 487 runs: from 6 s (36 atoms, 48 k-points) to 88 s (72 atoms, 24 k-points) on 16 vCPUs, summing to 3.7 h.", "r²SCAN DFPT permittivity and Born charges with their ground state (36 atoms, 30 k-points, further k-points of its own for the field's response): 13 s on 16 vCPUs (Intel Xeon).", "phonopy, phonon spectrum and thermal properties from given force constants (36 atoms): 25 s on 4 vCPUs (AMD EPYC).", "phonopy, phonon density of states from given force constants (36 atoms): 9 s on 4 vCPUs (AMD EPYC).", "phonopy, phonon dispersion from given force constants (36 atoms): 2 s on 4 vCPUs (AMD EPYC).", "Together these used 59 vCPU-hours."]}}